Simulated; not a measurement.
{"formula": "BaAu2GeS4", "space_group": "I222", "property": "lattice thermal conductivity", "of": {"temperature_K": 600}, "method": {"name": "the phonons' Boltzmann equation with three-phonon, four-phonon and isotope scattering, and wave-like tunnelling between branches, on forces from r²SCAN+rVV10", "program": "The DFT code, phono3py 4.13 and FourPhonon 1.3, with our own scripts for the force constants", "known_error": "In our test of r²SCAN near 300 K on 7 crystals with such strongly damped phonons, it was typically a factor of 1.4 from the measured value, and mostly too low."}, "notes": ["The crystal is taken as perfectly ordered, and any mixing of its elements on one kind of site, as in a solid solution, would usually lower the conductivity, and greatly if their masses differ widely.", "The conductivity is a mean over directions, for the perfect lattice as it is at 0 K, whether or not that survives to this temperature.", "The force constants were fitted to the forces in 178 randomly displaced supercells, with Born charges found by perturbation theory with r²SCAN.", "The strongest bonds set the cubic forces' share, which says little of a loosely held atom.", "The carriers' medians are weighted by the heat that each mode carries, and that of the free path needn't be the product of the other two. These medians follow whichever modes still carry the heat, so more scattering can raise them.", "The carriers' speed along a direction is only its part that way, and the figures that name no direction are of the mean.", "Branches are counted from the lowest at each wavevector.", "The phonons' mesh has 1,386 wavevectors, and a listed mode's share of the heat is that of all its equivalent wavevectors together. The modes nearest Γ also stand for the longer waves that the mesh misses, so their shares, and those of the lowest frequencies, depend on the mesh. The four-phonon rates are sampled at random, so the lifetime and share of a mode that is scattered mostly that way can be far off.", "Tunnelling between branches is in the conductivity, and is left out of the shares of the heat and of the medians.", "Wavevectors q are in the reciprocal axes of the conventional cell.", "The values leave out spin–orbit coupling."], "caution": "Some of these results are doubtful; see the notes after them.", "structure": {"cell": {"a": 6.365, "b": 7.697, "c": 8.048}, "sites": [["Ba", "2a", 0, 0, 0], ["Au", "4j", 0, 0.5, 0.1805], ["Ge", "2c", 0, 0, 0.5], ["S", "8k", 0.1976, 0.1696, 0.6636]], "relaxed_in": "r²SCAN+rVV10", "starting_structure": "a calculated one, made by putting other elements into a structure from the Materials Project or the Crystallography Open Database and relaxing it with the learned potential PET-OMat"}, "values": {"conductivity_W_per_m_K": 0.72, "conductivity_by_axis_W_per_m_K": {"a": 1.2, "b": 0.37, "c": 0.63}, "isotopically_pure_conductivity_W_per_m_K": 0.72, "conductivity_in_100_nm_grains_W_per_m_K": 0.62, "conductivity_by_axis_within_one_100_nm_grain_W_per_m_K": {"a": 1.0, "b": 0.33, "c": 0.53}, "frequency_below_which_heat_is_carried_in_100_nm_grains_cm-1": {"50%": 31, "90%": 73}, "percent_of_heat_by_the_lowest_three_branches_in_100_nm_grains": 66, "lattice_thermal_diffusivity_mm2_per_s": 0.44, "isochoric_heat_capacity_MJ_per_m3_K": 1.64, "heat_carriers": {"median_free_path_nm": 6.5, "median_speed_km_per_s": 1.3, "median_lifetime_ps": 5.0, "percent_of_heat_capacity_that_carries_half_the_heat": 1.7}, "heat_carriers_along_the_best_direction": {"median_speed_km_per_s": 1.2, "median_lifetime_ps": 4.2, "percent_of_heat_capacity_that_carries_half_the_heat": 1.7}, "heat_carriers_along_the_worst_direction": {"median_speed_km_per_s": 0.98, "median_lifetime_ps": 7.1, "percent_of_heat_capacity_that_carries_half_the_heat": 0.37}, "frequency_below_which_heat_is_carried_cm-1": {"50%": 27, "90%": 69}, "percent_of_heat_by_frequency_cm-1": {"0 to 10": 8, "10 to 20": 24, "20 to 30": 22, "30 to 40": 14, "40 to 50": 6, "50 to 60": 6, "60 to 70": 11, "70 to 80": 3, "80 to 90": 1, "90 to 100": 0, "over 100": 5}, "percent_of_heat_by_branch": {"1": 25, "2": 24, "3": 22, "4": 2, "5": 3, "6": 3, "7 to 24": 20}, "modes_that_carry_the_most_heat": [{"branch": 3, "at": "q = (1/11, 0, 0)", "equivalent_wavevectors": 2, "frequency_cm-1": 18, "speed_km_per_s": 3.6, "lifetime_ps": 30, "percent_of_heat": 3.2}, {"branch": 2, "at": "q = (1/11, 0, 1/7)", "equivalent_wavevectors": 4, "frequency_cm-1": 14, "speed_km_per_s": 1.8, "lifetime_ps": 46, "percent_of_heat": 2.4}, {"branch": 3, "at": "q = (1/11, 0, 1/7)", "equivalent_wavevectors": 4, "frequency_cm-1": 23, "speed_km_per_s": 3.0, "lifetime_ps": 14, "percent_of_heat": 2.1}, {"branch": 3, "at": "q = (0, 0, 1/7)", "equivalent_wavevectors": 2, "frequency_cm-1": 17, "speed_km_per_s": 2.6, "lifetime_ps": 26, "percent_of_heat": 2.0}, {"branch": 3, "at": "q = (1/11, 1/9, 1/7)", "equivalent_wavevectors": 8, "frequency_cm-1": 26, "speed_km_per_s": 2.8, "lifetime_ps": 8.4, "percent_of_heat": 1.9}, {"branch": 2, "at": "q = (1/11, 1/9, 1/7)", "equivalent_wavevectors": 8, "frequency_cm-1": 15, "speed_km_per_s": 1.7, "lifetime_ps": 21, "percent_of_heat": 1.7}, {"branch": 1, "at": "q = (1/11, 0, 0)", "equivalent_wavevectors": 2, "frequency_cm-1": 7, "speed_km_per_s": 1.5, "lifetime_ps": 94, "percent_of_heat": 1.7}, {"branch": 2, "at": "q = (0, 0, 1/7)", "equivalent_wavevectors": 2, "frequency_cm-1": 9, "speed_km_per_s": 1.5, "lifetime_ps": 64, "percent_of_heat": 1.6}], "heat_capacity_weighted_anharmonic_linewidth_percent_of_frequency": 7.7, "cubic_forces_at_classical_thermal_displacements_percent_of_harmonic": 29, "four_phonon_percent_of_heat_carrying_phonons_scattering": 20, "tunnelling_percent_of_conductivity": 16}, "ground_state": {"method": "r²SCAN+rVV10", "program": "dft", "energy_above_hull_meV_per_atom": 16, "magnetic_order": "none"}, "notes_on_the_results": {"notes": ["The conductivity would be 24% higher without four-phonon scattering, and 1% lower in the relaxation-time approximation.", "Our own correction for the longest sound waves, which phono3py's mesh samples poorly, gives 9% of the conductivity.", "The grains' walls are taken to scatter every phonon. The conductivity in grains includes 0.12 W/(m K) of tunnelling, which was calculated again with the walls' scattering added to the modes' widths. The values by axis within one grain include tunnelling.", "Tunnelling isn't calculated again for the mean values without four-phonon scattering and with one isotope of each element, but is held at 0.12 W/(m K).", "By the fitted force constants, the lowest optical mode at Γ is 38 cm⁻¹, with 53% of its kinetic energy on Ba, 31% on Au and 14% on S; and the lowest mode of the waves that double the cell, at q = (1/2, 1/2, 0), is 19 cm⁻¹, with 48% of its kinetic energy on Au, 27% on S, 13% on Ba and 12% on Ge. Under 40 cm⁻¹ the fit can be off by tens of cm⁻¹, and can hide a weak instability. A mode can be low because its atoms are heavy, so these shares needn't show which atom is held most loosely.", "At 600 K its phonons are strongly damped. Heat then also shifts their frequencies, which is left out, and can change the value by a third or more.", "A separate calculation of its harmonic spectrum, by frozen waves, found no imaginary mode at its own wavevectors.", "The remaining notes are on the crystal's structure and ground state.", "The crystal lies 16 meV per atom above another structure of this formula, one built by analogy with a form of BaAu₂SnS₄, in space group C222_1.", "At its size, the gap in r²SCAN+rVV10 is typically 20 to 40% too narrow, by our tests, and can be under half the real one."]}, "run_times": {"this_property": ["Drawing of randomly displaced supercells: 1 s on 4 vCPUs (AMD EPYC).", "r²SCAN+rVV10 single point, 146 runs: from 6 s (40 atoms, 6 k-points) to 22 s (24 atoms, 18 k-points) on 16 vCPUs, summing to 26 min.", "r²SCAN+rVV10 single point, 36 runs (24 atoms): from 12 s (9 k-points) to 18 s (12 k-points) on 4 vCPUs (AMD EPYC), summing to 9.3 min.", "r²SCAN DFPT permittivity and Born charges with their ground state (8 atoms, 5×5×5 k-mesh, further k-points of its own for the field's response): 24 s on 16 vCPUs (AMD EPYC).", "phono3py and FourPhonon, phonon Boltzmann transport with three-phonon scattering and randomly sampled four-phonon processes, after a fit of force constants to given forces (8 atoms, 1,386 three-phonon q-points): 4.8 min on 16 vCPUs (Intel Xeon).", "Together these used 8.9 vCPU-hours."]}}